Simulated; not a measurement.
{"formula": "NiRhSn4", "space_group": "I4/mcm", "property": "Mössbauer parameters", "of": {"nucleus": "119Sn"}, "method": {"name": "r²SCAN", "program": "dft", "known_error": "In our tests its isomer shifts missed 27 measured ones by 0.12 mm/s on average, and its splittings were typically a quarter off, and too large for tin(II)."}, "notes": ["The parameters are for atoms at rest. Velocities are for the γ ray of 23.87 keV. The splitting has the sign of eQVzz, for the excited level's tabulated quadrupole moment Q of −132 mb (Stone, IAEA, INDC(NDS)-0833, 2021).", "The isomer shift is against CaSnO₃ or SnO₂, from the density at the nucleus by a straight line that is fitted to the measured shifts of 27 sites. How well it ranks similar crystals hasn't been tested.", "Spin–orbit coupling is left out, which can move the gradients at and beside Sn. In our tests it moved some heavy elements' by next to nothing, and Bi's in Bi₂Se₃ by over half."], "values": {"sites": {"Sn": {"isomer_shift_mm_per_s": 2.03, "quadrupole_splitting_mm_per_s": 0.58, "Vzz_1e21_V_per_m2": -6.62, "asymmetry": 0.59, "Vzz_axis": "at right angles to c"}}}, "structure": {"cell": {"a": 6.414, "c": 11.41}, "sites": [["Ni", "4c", 0, 0, 0], ["Rh", "4a", 0, 0, 0.25], ["Sn", "16l", 0.1628, 0.6628, 0.1288]], "relaxed_in": "r²SCAN", "starting_structure": "a calculated one from the Alexandria database"}, "ground_state": {"method": "r²SCAN", "program": "dft", "energy_above_hull_meV_per_atom": 109, "magnetic_order": "none"}, "notes_on_the_results": {"notes": ["By Löwdin's projections, Sn's valence shell holds 1.45 s and 2.60 p electrons, of which the p orbital along the axis of Vzz holds 0.94 electrons, and the two across it 0.83 each on average. These counts move charge from anions to cations, so they compare only between sites with like neighbours, and to about 0.03 electron. In our tests an imbalance of under 0.2 electron followed the gradient poorly. In a few test crystals an s electron was worth about +3.6 mm/s of shift, and a p electron −0.4.", "The remaining notes are on the crystal's structure and ground state.", "The crystal lies 109 meV per atom above another structure of this formula, one from Alexandria in space group P4/mmm."]}, "run_times": {"this_property": ["r²SCAN single point with electric field gradients (12 atoms, 800 k-points): 24 s on 16 vCPUs (Intel Xeon).", "r²SCAN single point with electric field gradients (12 atoms, 432 k-points): 71 s on 4 vCPUs (Intel Xeon).", "r²SCAN single point (12 atoms, 432 k-points): 2.2 min on 4 vCPUs (Intel Xeon).", "Together these used 20 vCPU-minutes."]}}